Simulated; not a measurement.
{"step": "W(C2H5)Cl5* → WCl5* + C2H5*", "face": "W(110)", "about": "Part of a network of reactions for the thermal atomic layer deposition of W on itself. The slab was cut from the crystal at rev-vdW-DF2's lattice (a = 3.172 Å), and is 6.7 Å thick, with its lowest 50% of atoms held. In rev-vdW-DF2's tests of this slab with Cl, CO and an adatom, a finer k-mesh than the energies' moved an energy of adsorption by up to 0.04 eV (2.1%), a wider cell (where the site was the same) by 0.010 eV (0.5%), and more held layers by 0.02 eV (0.8%), where the percentages are of those energies' mean size.", "method": "Plane-wave PAW DFT in our DFT code. rev-vdW-DF2 made the structures and vibrations, from starts that learned potentials proposed, and r²SCAN+rVV10, optB88-vdW and RPBE are single points on those structures. optB88-vdW is close kin to rev-vdW-DF2, so their agreement shows little, and RPBE has no dispersion, so it binds large fragments too weakly. A star marks what is adsorbed. Each fragment is alone in its cell on a clean face, where a film that grows is crowded and rough. Energies are electronic, with no zero-point energy unless they say so. The slab is W64, with its lowest 32 atoms held, in a cell of 1.14 nm² by 27.5 Å, with a dipole correction. Its k-mesh is 3×3 for structures and 3×3 for energies, which are extrapolated from a Gaussian smearing of 0.2 eV. Each energy had a search for lower electronic states. rev-vdW-DF2's also tested for a magnet, and the other methods have spin only where it found one. Wavenumbers are with the slab held still, so by the reduced mass the stretch of a bond to one of its atoms is too low, by up to about half where that atom is much the lighter. Reactants and products are each at their lowest found, and apart, from runs that aren't among those timed here. For a metal complex that any cycle doses, a whole silane, H2, O2, O3 and N2O, that is only among the forms in which it lands from the gas. Atoms count as bonded within 1.22 times the sum of their covalent radii plus 0.1 Å, and hollows of different stacking aren't told apart.", "search": "The learned potential PET-MAD began 36 scans and 80 guesses with the bonds half made, and refined the lowest. Another learned potential climbed from 32 copies of the lowest tops. DFT tried 4 of the lowest paths, and a lower one may exist. Moves between sites and conformers are taken to be faster than the step. One calculator jumped between all these structures, which is the likely cause of any warning on its trajectory's energy.", "known_errors": ["Against 15 barriers of small molecules on Ru, Rh, Ir and NiAl, derived from measurements (three are those of functionals that match molecular beams, one of them RPBE), the mean absolute error was 0.41 eV (46% of the mean size) in rev-vdW-DF2, 0.50 (55%) in r²SCAN+rVV10, 0.35 (39%) in optB88-vdW and 0.16 (18%) in RPBE. On average rev-vdW-DF2 put the 7 from the gas 0.56 eV (77%) too low, the 5 splittings on the surface 0.29 eV (31%) too low and the 3 recombinations 0.28 eV (22%) too high. In rev-vdW-DF2, 29 differences between them of over 0.2 eV (0.87 on average) were 58% off, and 86% had the right sign. So rev-vdW-DF2 missed our pass mark (0.2 eV and 25%, with differences under 50% off and 85% right in sign). RPBE met it. Trends between faces are barely tested. No measured case had a halogen, a precursor or a large ligand, or was on Mo or a silicide.", "In all 26 whole reactions that were checked against tabulated enthalpies (of metal halides, carbonyls and RuO₄), all four methods put the way from the gaseous precursor to the film too far uphill, by a mean 1.6 to 1.9 eV a molecule (47% to 57% of the mean size). Their spread doesn't show this error, and how it's shared among the steps is unknown.", "A random 162 steps were searched again on PET-MAD alone, about three times as hard and from another seed. In rev-vdW-DF2 its top was over 0.1 eV lower (about 14% of a typical barrier) in 24, and that much higher in 11. Only 10 of the lower ones were converged saddles that lead to the products, and those were at most 0.5 eV lower.", "As a test of the program alone, VASP made r²SCAN+rVV10 single points on the same structures for 1099 steps of smaller fragments without spin. Its barriers differed from our DFT code's by a mean 0.004 eV (0.6% of their mean size), and by at most 0.03."], "outcome": "On the lowest proposed path DFT couldn't converge this step's saddle, so the barrier is only an estimate, which may be too high or too low. The top is no stationary point: DFT relaxed it with its reacting coordinates held where PET-MAD's path was highest, and with springs on any other bond within the adsorbate that was about to part. ", "reaction_energy_eV": {"rev-vdW-DF2": -3.65, "r²SCAN+rVV10": -3.79, "optB88-vdW": -3.31, "RPBE": -2.86, "range": "0.93 eV, 27% of their mean size (0.48 eV without RPBE)", "signs": "agree"}, "in_rev-vdW-DF2": {"apart": {"W(C2H5)Cl5*": "Cl to 2 W (×2); Cl to 1 W", "WCl5*": "W to 4 W; Cl to 1 W (×2); Cl to 2 W (×2)", "C2H5*": "C to 3 W; H to 1 W (×3); C to 1 W"}, "at_the_top": {"bonds_to_the_slab_Å": {"W1–W(s)": [3.2], "Cl10–W(s)": [2.5, 2.57], "Cl12–W(s)": [2.47], "Cl13–W(s)": [2.47, 2.56, 2.72]}, "own_bonds_Å": {"W1–C2": 2.13, "C2–C5": 1.52, "W1–Cl9": 2.31, "W1–Cl10": 2.62, "W1–Cl11": 2.32, "W1–Cl12": 2.48, "W1–Cl13": 2.55}, "bader_charge_e": -1.37, "bader_charges_e": {"W1": 1.68, "C2": -0.34, "C5": 0.02, "Cl9": -0.48, "Cl10": -0.57, "Cl11": -0.48, "Cl12": -0.56, "Cl13": -0.62}, "work_function_eV": {"clean": 5.02, "with_it": 5.28}, "d_band_centre_of_the_bonded_atoms_when_clean_eV": 0.0, "moment_of_the_cell_μB": 0.96, "largest_move_of_a_slab_atom_Å": 0.11, "wavenumbers_cm-1": "20 36 40 62 81 92 96 117 127 150 158 170 172 184 191 207 219 256 274 276 283 307 329 368 506 832 909 1004 1123 1148 1288 1338 1417 1420 2602 2770 2831 2951 3012", "structure_Å": "W1 0.00 0.00 3.24; C2 -1.03 1.86 3.20; H3 -0.66 2.59 2.41; H4 -0.45 2.17 4.11; C5 -2.51 2.08 3.46; H6 -2.73 3.14 3.67; H7 -3.12 1.79 2.58; H8 -2.86 1.47 4.31; Cl9 1.70 0.27 4.78; Cl10 -2.18 -0.96 2.14; Cl11 -1.26 -0.84 5.00; Cl12 0.81 -2.25 2.57; Cl13 1.80 1.26 1.95; W(s) 0.09 0.32 0.06; W(s) -1.75 -2.35 0.02; W(s) -2.70 0.29 0.03; W(s) 1.01 -2.31 0.11; W(s) 1.90 2.92 0.01; W(s) 2.91 0.25 -0.02"}}, "notes": ["In rev-vdW-DF2, r²SCAN+rVV10, optB88-vdW the top lies below the reactants or the products, so the barrier is at least the rise to the higher of those."], "run_times": ["a search for a fragment's poses with the learned potential PET-MAD (77 atoms): 685 s on 16 vCPUs (Intel Xeon).", "a search for a step's saddles with the learned potential PET-MAD (77 atoms): 3,742 s on 16 vCPUs (Intel Xeon).", "rev-vdW-DF2 search for a saddle and its ends in our DFT code, with the learned potential PET-MAD choosing the steps (77 atoms): 13,567 s on 16 vCPUs (Intel Xeon).", "rev-vdW-DF2 relaxation of a slab in our DFT code (64 atoms): 78 s on 16 vCPUs (Intel Xeon).", "rev-vdW-DF2 single point on a slab in our DFT code, with a search for lower electronic states, 3 runs (64 to 77 atoms): 57 to 504 s each on 16 vCPUs (AMD EPYC, Intel Xeon).", "r²SCAN+rVV10 single point on a slab in our DFT code, with a search for lower electronic states, 2 runs (64 to 77 atoms): 232 to 1,233 s each on 16 vCPUs (Intel Xeon).", "optB88-vdW single point on a slab in our DFT code, with a search for lower electronic states, 2 runs (64 to 77 atoms): 48 to 404 s each on 16 vCPUs (AMD EPYC, Intel Xeon).", "RPBE single point on a slab in our DFT code, with a search for lower electronic states, 2 runs (64 to 77 atoms): 58 to 233 s each on 16 vCPUs (AMD EPYC, Intel Xeon).", "searches for saddles and their ends with a learned potential, and not DFT (77 atoms): 15 s on one shared H100.", "rev-vdW-DF2 force constants of an adsorbate by finite differences in our DFT code, 3 runs (77 atoms): 1,229 to 1,925 s each on 16 vCPUs (AMD EPYC)."]}